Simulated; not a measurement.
{"material": "amorphous Hf₈₅Si₁₀Al₅ oxide", "nominal_atomic_percent": {"Al": 1.68, "Hf": 28.57, "O": 66.39, "Si": 3.36}, "how_its_cells_were_made": "The learned potential PET-MAD-S 1.6 cooled 6 melts of about 100 atoms (starting temperature 4200 to 4500 K) at 93 to 98 K/ps, with its pressure corrected to DFT's, to 45% of their starting temperature, and then to 300 K in a few ps. VASP, in r²SCAN+rVV10 without spin, then relaxed each glass's atoms and volume at 0 K. Springs kept the hot anions from pairing. So fast a quench leaves more disorder than a real glass has, and the composition may really crystallise or unmix.", "cell": "Number 3 of 6. One cell's values scatter about the glass's.", "atoms_in_the_cell": {"Al": 2, "Hf": 28, "O": 67, "Si": 4}, "structure": {"method": "A learned potential's quench, last relaxed in r²SCAN+rVV10 by our DFT code.", "cubic_cell_side_angstrom": 10.795, "positions_angstrom": {"Al": [[10.35, 3.57, 1.95], [1.96, 5.71, 1.84]], "Hf": [[9.27, 5.84, 7.23], [1.91, 0.76, 9.7], [8.05, 8.86, 0.2], [6.53, 7.26, 5.02], [4.22, 8.17, 2.65], [5.75, 4.35, 7.01], [2.73, 2.69, 1.52], [4.45, 10.0, 5.25], [7.2, 6.14, 2.16], [0.81, 4.32, 4.62], [4.22, 5.55, 10.54], [4.8, 2.18, 9.22], [7.65, 1.91, 1.61], [7.79, 1.07, 8.72], [10.38, 9.35, 8.58], [6.02, 7.54, 7.98], [7.19, 4.53, 10.33], [4.77, 9.71, 10.25], [2.36, 1.21, 6.7], [10.51, 3.27, 9.48], [2.09, 4.38, 7.64], [10.14, 6.3, 10.29], [8.22, 3.87, 4.89], [5.41, 2.03, 4.03], [1.72, 10.21, 3.51], [7.4, 9.95, 3.17], [1.1, 8.76, 0.7], [1.68, 7.36, 5.23]], "O": [[5.52, 6.64, 3.24], [7.72, 8.15, 2.11], [9.81, 7.33, 8.54], [5.78, 8.93, 3.96], [9.98, 8.37, 0.01], [2.19, 7.93, 7.08], [5.85, 3.59, 5.22], [1.35, 8.1, 9.48], [6.45, 2.69, 8.16], [10.26, 4.37, 0.42], [2.9, 5.96, 8.83], [0.42, 5.02, 8.62], [10.08, 4.44, 5.94], [5.91, 0.5, 9.7], [3.95, 3.57, 7.83], [9.88, 9.43, 6.7], [2.77, 9.91, 10.7], [0.35, 8.84, 4.46], [9.81, 4.0, 3.54], [7.33, 2.7, 3.45], [5.16, 3.73, 10.48], [2.2, 10.48, 5.48], [5.88, 5.64, 8.88], [8.71, 10.13, 9.4], [7.68, 2.46, 10.47], [1.83, 5.48, 6.03], [2.17, 8.63, 2.38], [3.75, 10.38, 3.35], [10.31, 7.02, 5.8], [8.1, 10.58, 1.3], [8.37, 2.15, 5.88], [6.38, 0.35, 4.9], [3.38, 8.18, 4.63], [4.16, 1.26, 5.66], [4.05, 2.88, 2.89], [7.68, 4.71, 6.7], [5.32, 6.23, 6.35], [1.09, 10.74, 8.05], [4.06, 8.13, 9.05], [6.15, 0.84, 2.4], [6.5, 8.58, 9.67], [8.27, 6.47, 0.21], [0.83, 2.11, 0.2], [1.5, 2.59, 8.52], [8.86, 4.76, 9.1], [5.9, 5.94, 0.66], [1.54, 1.15, 2.32], [0.31, 10.63, 10.63], [1.62, 6.02, 3.61], [5.44, 8.81, 6.55], [7.69, 7.22, 6.96], [3.49, 1.68, 10.75], [1.7, 2.93, 5.83], [9.57, 1.87, 8.59], [1.25, 3.85, 2.5], [2.69, 4.49, 0.59], [7.7, 5.8, 4.15], [7.63, 0.03, 7.05], [3.54, 0.76, 8.33], [5.24, 9.11, 1.2], [3.44, 6.71, 1.32], [0.09, 10.11, 2.1], [9.77, 1.84, 1.78], [8.77, 0.11, 4.32], [8.3, 8.46, 4.67], [0.77, 6.67, 0.95], [7.7, 4.2, 1.49]], "Si": [[7.89, 0.66, 5.6], [0.19, 0.78, 1.29], [9.77, 8.53, 5.37], [2.59, 7.57, 8.57]]}}, "density": {"method": "The volume that VASP's r²SCAN+rVV10 gave after the learned potential's quench.", "known_error": "It was 4% from the measured density (root mean square) in 45 oxide glasses and dense films.", "g_per_cm3": 8.23}, "thermal_conductivity": {"method": "Calculated by the harmonic theory of Allen and Feldman, in r²SCAN+rVV10 without spin, by our plane-wave PAW DFT code. That relaxed the cell's atoms again at its volume, to 0.003 eV/Å, and found its force constants by perturbation theory, at 500 eV and Γ. They were interpolated to 4×4×4 wavevectors, with the long-ranged forces of the Born charges. A mode's diffusivity sums its couplings to the others by the heat flux, and we gave that sum's delta function a Gaussian's standard deviation of 1.2 meV, which is four spacings of the lower half of the modes. The modes have Bose–Einstein statistics, and the structure is frozen at every temperature. Anharmonicity, the long free paths of sound waves, any electrons' heat and a film's interfaces are left out.", "known_error": "It usually reads low, and it failed its check on films. For about 55 bulk oxide glasses at room temperature, it gave a median 0.8 of the measured value, and 0.65 to 1.1 for eight in ten. About a quarter of those were measured as diffusivities, which we multiplied by our own heat capacities. For 19 oxide and nitride films the median was 0.8 too, but that range was 0.5 to 1.6, and it predicted the changes between one laboratory's films no better than assuming none. In–Zn and In–Ga–Zn oxides read 0.45 to 0.75, and no oxide of Hf or Zr could be checked. Other temperatures are nearly unchecked, and the cold values can be much lower still, as Si₃N₄'s was at 100 K.", "at_300_k_w_per_m_k": 0.759, "along_x_y_and_z_at_300_k_w_per_m_k": [0.701, 0.781, 0.794], "by_temperature_w_per_m_k": {"100 K": 0.373, "150 K": 0.512, "200 K": 0.619, "250 K": 0.7, "300 K": 0.759, "400 K": 0.835, "500 K": 0.879, "600 K": 0.905}}, "dielectric_response": {"method": "Perturbation theory in r²SCAN+rVV10 by our DFT code, on a shifted 2×2×2 mesh, with the ions' part from the harmonic modes at Γ. One soft mode can dominate that part in a cell.", "known_error": "These weren't themselves checked against measurements. In 356 oxide cells both constants were a median 2% above those of a method in VASP, whose static constant erred by about 25% against measured oxides. That one was 1.6 to 1.8 times too high for five of nine films with much La or Zr, and only 0.4 to 0.6 of the four highest measured constants, those of Nb₂O₅, SrTa₂O₆, LaLuO₃ and a bismuth borate.", "electronic_dielectric_constant": 3.99, "static_dielectric_constant": 14.7, "mean_born_charges_e": {"Al": 3.12, "Hf": 4.87, "O": -2.34, "Si": 3.62}}, "run_times": ["r²SCAN+rVV10 relaxation, perturbation theory with a field and Allen–Feldman sums in our DFT code (101 atoms): 770 s on 16 vCPUs (AMD EPYC)."]}